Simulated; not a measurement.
{"formula": "Li6Zr6HCl18", "space_group": "P1", "property": "infrared spectrum", "method": {"name": "r²SCAN, from the harmonic vibrations at Γ and the Born charges, with those charges from Berry phases, and with the electronic permittivity in HSE06", "program": "dft", "known_error": "In our tests of r²SCAN on 200 measured infrared and Raman lines of 41 crystals, half of the frequencies were within 1.6% and nine in ten within 7%, soft ones worst, but no intensity was compared with a measurement; none of those tests was on a magnet."}, "notes": ["In our tests HSE06's electronic permittivity was 5% below the measured one in MnO, and 7 to 25% below PBEsol+U's in four oxides.", "By symmetry, the optical modes are 90A, seen in both Raman and infrared spectra.", "Only a few kinds of bond are examined in naming a mode's motion, so it may also stretch others.", "The lines are at their harmonic, transverse frequencies. Stability away from Γ wasn't calculated. Intensities are areas, averaged over directions and for a mole of the formula as it's written. A relative one has the largest as 100. Only the main shares of the kinetic energy are given.", "The remaining notes are on the crystal's structure and ground state.", "r²SCAN can choose the wrong magnetic order, or give one to a crystal that really has none."], "caution": "Some of these results are doubtful; see the notes after them.", "structure": {"cell": {"a": 8.899, "b": 9.686, "c": 9.702, "alpha": 110.86, "beta": 107.85, "gamma": 107.77}, "sites": [["Li", "1a", 0, 0, 0], ["Li", "1a", 0.0671, 0.5179, 0.693], ["Li", "1a", 0.2531, 0.372, 0.4439], ["Li", "1a", 0.3321, 0.8987, 0.1466], ["Li", "1a", 0.4472, 0.822, 0.5247], ["Li", "1a", 0.8816, 0.0698, 0.626], ["Zr", "1a", 0.4097, 0.3533, 0.8415], ["Zr", "1a", 0.504, 0.3111, 0.1606], ["Zr", "1a", 0.641, 0.6765, 0.2137], ["Zr", "1a", 0.688, 0.2208, 0.9347], ["Zr", "1a", 0.8284, 0.5843, 0.9829], ["Zr", "1a", 0.9142, 0.5366, 0.2982], ["H", "1a", 0.6702, 0.4378, 0.0778], ["Cl", "1a", 0.0349, 0.7494, 0.8838], ["Cl", "1a", 0.1045, 0.2546, 0.5785], ["Cl", "1a", 0.136, 0.7068, 0.2302], ["Cl", "1a", 0.1928, 0.1841, 0.9122], ["Cl", "1a", 0.2226, 0.635, 0.5644], ["Cl", "1a", 0.2945, 0.1443, 0.2615], ["Cl", "1a", 0.3541, 0.6056, 0.9695], ["Cl", "1a", 0.4063, 0.0852, 0.6575], ["Cl", "1a", 0.4552, 0.5494, 0.3347], ["Cl", "1a", 0.5064, 0.0332, 0.0178], ["Cl", "1a", 0.5617, 0.5028, 0.7143], ["Cl", "1a", 0.5986, 0.9395, 0.3773], ["Cl", "1a", 0.7314, 0.9541, 0.7703], ["Cl", "1a", 0.7666, 0.3929, 0.4319], ["Cl", "1a", 0.8192, 0.8592, 0.1245], ["Cl", "1a", 0.8765, 0.3454, 0.8122], ["Cl", "1a", 0.9206, 0.8065, 0.4879], ["Cl", "1a", 0.9765, 0.2883, 0.1739]], "relaxed_in": "r²SCAN", "starting_structure": "a calculated one from the Materials Project"}, "values": {"infrared_active_lines": 90, "strongest_line_cm-1": 204, "its_intensity_km_per_mol": 692, "total_intensity_km_per_mol": 8045, "highest_polar_longitudinal_frequency_cm-1": 814, "lines": [{"frequency_cm-1": 33, "symmetry": "A", "relative_intensity": 3, "raman_active": true, "kinetic_energy": "Zr 76%, Cl 22%", "motion": "stretches Zr–H antisymmetrically"}, {"frequency_cm-1": 62, "symmetry": "A", "relative_intensity": 0, "raman_active": true, "kinetic_energy": "Cl 66%, Zr 33%"}, {"frequency_cm-1": 62, "symmetry": "A", "relative_intensity": 0, "raman_active": true, "kinetic_energy": "Cl 72%, Zr 27%"}, {"frequency_cm-1": 64, "symmetry": "A", "relative_intensity": 0, "raman_active": true, "kinetic_energy": "Cl 76%, Zr 23%"}, {"frequency_cm-1": 71, "symmetry": "A", "relative_intensity": 3, "raman_active": true, "kinetic_energy": "Zr 54%, Cl 45%"}, {"frequency_cm-1": 91, "symmetry": "A", "relative_intensity": 0, "raman_active": true, "kinetic_energy": "Cl 91%"}, {"frequency_cm-1": 93, "symmetry": "A", "relative_intensity": 0, "raman_active": true, "kinetic_energy": "Cl 85%"}, {"frequency_cm-1": 96, "symmetry": "A", "relative_intensity": 2, "raman_active": true, "kinetic_energy": "Cl 80%"}, {"frequency_cm-1": 98, "symmetry": "A", "relative_intensity": 0, "raman_active": true, "kinetic_energy": "Cl 84%"}, {"frequency_cm-1": 99, "symmetry": "A", "relative_intensity": 0, "raman_active": true, "kinetic_energy": "Cl 81%, Zr 15%"}, {"frequency_cm-1": 100, "symmetry": "A", "relative_intensity": 9, "raman_active": true, "kinetic_energy": "Cl 91%"}, {"frequency_cm-1": 101, "symmetry": "A", "relative_intensity": 4, "raman_active": true, "kinetic_energy": "Cl 78%, Li 15%"}, {"frequency_cm-1": 102, "symmetry": "A", "relative_intensity": 3, "raman_active": true, "kinetic_energy": "Cl 80%"}, {"frequency_cm-1": 109, "symmetry": "A", "relative_intensity": 0, "raman_active": true, "kinetic_energy": "Cl 82%, Zr 17%"}, {"frequency_cm-1": 114, "symmetry": "A", "relative_intensity": 6, "raman_active": true, "kinetic_energy": "Cl 87%"}, {"frequency_cm-1": 115, "symmetry": "A", "relative_intensity": 5, "raman_active": true, "kinetic_energy": "Cl 87%"}, {"frequency_cm-1": 121, "symmetry": "A", "relative_intensity": 2, "raman_active": true, "kinetic_energy": "Cl 68%, Zr 25%"}, {"frequency_cm-1": 122, "symmetry": "A", "relative_intensity": 0, "raman_active": true, "kinetic_energy": "Cl 80%"}, {"frequency_cm-1": 123, "symmetry": "A", "relative_intensity": 1, "raman_active": true, "kinetic_energy": "Cl 84%"}, {"frequency_cm-1": 125, "symmetry": "A", "relative_intensity": 0, "raman_active": true, "kinetic_energy": "Cl 75%, Zr 18%"}, {"frequency_cm-1": 125, "symmetry": "A", "relative_intensity": 1, "raman_active": true, "kinetic_energy": "Cl 80%"}, {"frequency_cm-1": 125, "symmetry": "A", "relative_intensity": 0, "raman_active": true, "kinetic_energy": "Cl 81%"}, {"frequency_cm-1": 127, "symmetry": "A", "relative_intensity": 0, "raman_active": true, "kinetic_energy": "Cl 77%"}, {"frequency_cm-1": 130, "symmetry": "A", "relative_intensity": 0, "raman_active": true, "kinetic_energy": "Cl 76%, Zr 19%"}, {"frequency_cm-1": 132, "symmetry": "A", "relative_intensity": 0, "raman_active": true, "kinetic_energy": "Cl 74%, Zr 18%"}, {"frequency_cm-1": 135, "symmetry": "A", "relative_intensity": 0, "raman_active": true, "kinetic_energy": "Cl 57%, Zr 37%"}, {"frequency_cm-1": 139, "symmetry": "A", "relative_intensity": 0, "raman_active": true, "kinetic_energy": "Cl 93%"}, {"frequency_cm-1": 143, "symmetry": "A", "relative_intensity": 2, "raman_active": true, "kinetic_energy": "Cl 56%, Zr 31%"}, {"frequency_cm-1": 144, "symmetry": "A", "relative_intensity": 1, "raman_active": true, "kinetic_energy": "Cl 52%, Zr 35%"}, {"frequency_cm-1": 146, "symmetry": "A", "relative_intensity": 1, "raman_active": true, "kinetic_energy": "Cl 52%, Zr 36%"}, {"frequency_cm-1": 149, "symmetry": "A", "relative_intensity": 0, "raman_active": true, "kinetic_energy": "Cl 54%, Zr 36%"}, {"frequency_cm-1": 153, "symmetry": "A", "relative_intensity": 12, "raman_active": true, "kinetic_energy": "Cl 51%, Zr 44%"}, {"frequency_cm-1": 160, "symmetry": "A", "relative_intensity": 3, "raman_active": true, "kinetic_energy": "Cl 47%, Li 47%"}, {"frequency_cm-1": 162, "symmetry": "A", "relative_intensity": 3, "raman_active": true, "kinetic_energy": "Cl 57%, Li 30%"}, {"frequency_cm-1": 164, "symmetry": "A", "relative_intensity": 0, "raman_active": true, "kinetic_energy": "Cl 60%, Li 31%"}, {"frequency_cm-1": 164, "symmetry": "A", "relative_intensity": 0, "raman_active": true, "kinetic_energy": "Cl 66%, Li 25%"}, {"frequency_cm-1": 167, "symmetry": "A", "relative_intensity": 29, "raman_active": true, "kinetic_energy": "Cl 46%, Li 29%, Zr 25%"}, {"frequency_cm-1": 167, "symmetry": "A", "relative_intensity": 17, "raman_active": true, "kinetic_energy": "Cl 55%, Zr 28%, Li 17%"}, {"frequency_cm-1": 168, "symmetry": "A", "relative_intensity": 16, "raman_active": true, "kinetic_energy": "Cl 54%, Zr 26%, Li 19%"}, {"frequency_cm-1": 173, "symmetry": "A", "relative_intensity": 0, "raman_active": true, "kinetic_energy": "Li 77%, Cl 21%"}, {"frequency_cm-1": 176, "symmetry": "A", "relative_intensity": 3, "raman_active": true, "kinetic_energy": "Li 70%, Cl 26%"}, {"frequency_cm-1": 178, "symmetry": "A", "relative_intensity": 5, "raman_active": true, "kinetic_energy": "Cl 62%, Zr 20%, Li 18%"}, {"frequency_cm-1": 181, "symmetry": "A", "relative_intensity": 50, "raman_active": true, "kinetic_energy": "Li 56%, Cl 22%, Zr 22%"}, {"frequency_cm-1": 182, "symmetry": "A", "relative_intensity": 49, "raman_active": true, "kinetic_energy": "Li 46%, Cl 37%, Zr 17%"}, {"frequency_cm-1": 185, "symmetry": "A", "relative_intensity": 59, "raman_active": true, "kinetic_energy": "Li 58%, Zr 21%, Cl 21%"}, {"frequency_cm-1": 194, "symmetry": "A", "relative_intensity": 4, "raman_active": true, "kinetic_energy": "Cl 76%, Zr 17%", "motion": "stretches Zr–Cl"}, {"frequency_cm-1": 197, "symmetry": "A", "relative_intensity": 3, "raman_active": true, "kinetic_energy": "Cl 59%, Li 30%", "motion": "stretches Zr–Cl"}, {"frequency_cm-1": 199, "symmetry": "A", "relative_intensity": 2, "raman_active": true, "kinetic_energy": "Cl 64%, Li 24%", "motion": "stretches Zr–Cl"}, {"frequency_cm-1": 202, "symmetry": "A", "relative_intensity": 97, "raman_active": true, "kinetic_energy": "Cl 54%, Zr 29%, Li 17%", "motion": "stretches Zr–Cl"}, {"frequency_cm-1": 204, "symmetry": "A", "relative_intensity": 100, "raman_active": true, "kinetic_energy": "Cl 55%, Zr 30%", "motion": "stretches Zr–Cl"}, {"frequency_cm-1": 205, "symmetry": "A", "relative_intensity": 97, "raman_active": true, "kinetic_energy": "Cl 59%, Zr 28%", "motion": "stretches Zr–Cl"}, {"frequency_cm-1": 207, "symmetry": "A", "relative_intensity": 16, "raman_active": true, "kinetic_energy": "Cl 59%, Li 37%"}, {"frequency_cm-1": 217, "symmetry": "A", "relative_intensity": 25, "raman_active": true, "kinetic_energy": "Cl 64%, Li 29%"}, {"frequency_cm-1": 217, "symmetry": "A", "relative_intensity": 18, "raman_active": true, "kinetic_energy": "Cl 73%, Li 18%", "motion": "stretches Zr–Cl"}, {"frequency_cm-1": 219, "symmetry": "A", "relative_intensity": 3, "raman_active": true, "kinetic_energy": "Cl 88%", "motion": "stretches Zr–Cl"}, {"frequency_cm-1": 222, "symmetry": "A", "relative_intensity": 2, "raman_active": true, "kinetic_energy": "Cl 68%, Li 26%"}, {"frequency_cm-1": 223, "symmetry": "A", "relative_intensity": 4, "raman_active": true, "kinetic_energy": "Cl 63%, Li 32%"}, {"frequency_cm-1": 225, "symmetry": "A", "relative_intensity": 29, "raman_active": true, "kinetic_energy": "Cl 50%, Li 42%"}, {"frequency_cm-1": 226, "symmetry": "A", "relative_intensity": 28, "raman_active": true, "kinetic_energy": "Li 52%, Cl 42%"}, {"frequency_cm-1": 229, "symmetry": "A", "relative_intensity": 4, "raman_active": true, "kinetic_energy": "Cl 56%, Zr 39%", "motion": "stretches Zr–Cl"}, {"frequency_cm-1": 231, "symmetry": "A", "relative_intensity": 0, "raman_active": true, "kinetic_energy": "Cl 73%, Li 22%"}, {"frequency_cm-1": 232, "symmetry": "A", "relative_intensity": 1, "raman_active": true, "kinetic_energy": "Cl 68%, Li 27%"}, {"frequency_cm-1": 237, "symmetry": "A", "relative_intensity": 8, "raman_active": true, "kinetic_energy": "Cl 79%, Zr 17%", "motion": "stretches Zr–Cl"}, {"frequency_cm-1": 239, "symmetry": "A", "relative_intensity": 29, "raman_active": true, "kinetic_energy": "Cl 68%, Zr 17%, Li 16%", "motion": "stretches Zr–Cl"}, {"frequency_cm-1": 244, "symmetry": "A", "relative_intensity": 46, "raman_active": true, "kinetic_energy": "Cl 66%, Zr 19%", "motion": "stretches Zr–Cl"}, {"frequency_cm-1": 247, "symmetry": "A", "relative_intensity": 47, "raman_active": true, "kinetic_energy": "Cl 54%, Zr 27%, Li 20%", "motion": "stretches Zr–Cl"}, {"frequency_cm-1": 248, "symmetry": "A", "relative_intensity": 36, "raman_active": true, "kinetic_energy": "Cl 53%, Zr 28%, Li 19%", "motion": "stretches Zr–Cl"}, {"frequency_cm-1": 249, "symmetry": "A", "relative_intensity": 11, "raman_active": true, "kinetic_energy": "Cl 59%, Zr 30%", "motion": "stretches Zr–Cl"}, {"frequency_cm-1": 251, "symmetry": "A", "relative_intensity": 53, "raman_active": true, "kinetic_energy": "Cl 55%, Li 25%, Zr 21%", "motion": "stretches Zr–Cl"}, {"frequency_cm-1": 254, "symmetry": "A", "relative_intensity": 36, "raman_active": true, "kinetic_energy": "Cl 45%, Li 31%, Zr 24%", "motion": "stretches Zr–Cl"}, {"frequency_cm-1": 256, "symmetry": "A", "relative_intensity": 58, "raman_active": true, "kinetic_energy": "Cl 50%, Li 28%, Zr 22%", "motion": "stretches Zr–Cl"}, {"frequency_cm-1": 257, "symmetry": "A", "relative_intensity": 5, "raman_active": true, "kinetic_energy": "Cl 86%", "motion": "stretches Zr–Cl"}, {"frequency_cm-1": 259, "symmetry": "A", "relative_intensity": 5, "raman_active": true, "kinetic_energy": "Cl 90%", "motion": "stretches Zr–Cl"}, {"frequency_cm-1": 266, "symmetry": "A", "relative_intensity": 6, "raman_active": true, "kinetic_energy": "Li 67%, Cl 28%"}, {"frequency_cm-1": 274, "symmetry": "A", "relative_intensity": 2, "raman_active": true, "kinetic_energy": "Cl 54%, Zr 24%, Li 21%", "motion": "stretches Zr–Cl"}, {"frequency_cm-1": 281, "symmetry": "A", "relative_intensity": 7, "raman_active": true, "kinetic_energy": "Cl 56%, Zr 33%", "motion": "stretches Zr–Cl"}, {"frequency_cm-1": 285, "symmetry": "A", "relative_intensity": 25, "raman_active": true, "kinetic_energy": "Cl 64%, Zr 29%", "motion": "stretches Zr–Cl"}, {"frequency_cm-1": 286, "symmetry": "A", "relative_intensity": 21, "raman_active": true, "kinetic_energy": "Cl 62%, Zr 29%", "motion": "stretches Zr–Cl"}, {"frequency_cm-1": 299, "symmetry": "A", "relative_intensity": 6, "raman_active": true, "kinetic_energy": "Li 68%, Cl 20%"}, {"frequency_cm-1": 304, "symmetry": "A", "relative_intensity": 0, "raman_active": true, "kinetic_energy": "Cl 52%, Zr 41%", "motion": "stretches Zr–Cl"}, {"frequency_cm-1": 304, "symmetry": "A", "relative_intensity": 7, "raman_active": true, "kinetic_energy": "Cl 40%, Li 33%, Zr 27%", "motion": "stretches Zr–Cl"}, {"frequency_cm-1": 306, "symmetry": "A", "relative_intensity": 5, "raman_active": true, "kinetic_energy": "Cl 48%, Zr 33%, Li 20%", "motion": "stretches Zr–Cl"}, {"frequency_cm-1": 306, "symmetry": "A", "relative_intensity": 13, "raman_active": true, "kinetic_energy": "Li 44%, Cl 38%, Zr 18%", "motion": "stretches Zr–Cl"}, {"frequency_cm-1": 308, "symmetry": "A", "relative_intensity": 1, "raman_active": true, "kinetic_energy": "Cl 49%, Zr 39%", "motion": "stretches Zr–Cl"}, {"frequency_cm-1": 313, "symmetry": "A", "relative_intensity": 1, "raman_active": true, "kinetic_energy": "Li 84%"}, {"frequency_cm-1": 315, "symmetry": "A", "relative_intensity": 0, "raman_active": true, "kinetic_energy": "Li 88%"}, {"frequency_cm-1": 316, "symmetry": "A", "relative_intensity": 0, "raman_active": true, "kinetic_energy": "Cl 50%, Zr 39%", "motion": "stretches Zr–Cl"}, {"frequency_cm-1": 742, "symmetry": "A", "relative_intensity": 0, "raman_active": true, "kinetic_energy": "H 99%", "motion": "stretches Zr–H antisymmetrically"}, {"frequency_cm-1": 758, "symmetry": "A", "relative_intensity": 1, "raman_active": true, "kinetic_energy": "H 99%", "motion": "stretches Zr–H antisymmetrically"}, {"frequency_cm-1": 814, "symmetry": "A", "relative_intensity": 0, "raman_active": true, "kinetic_energy": "H 99%", "motion": "stretches Zr–H antisymmetrically"}]}, "ground_state": {"method": "r²SCAN", "program": "dft", "energy_above_hull_meV_per_atom": 8, "magnetic_order": "ferromagnetic", "kind_of_order_is_decided_in_this_method": false}, "notes_on_the_results": {"notes": ["The second strongest line, at 202 cm⁻¹, is 97% as strong as the strongest, so a small error could make them change places.", "The Born charges, as means over directions and each element's atoms, are 1.37 for Li, 1.73 for Zr, 0.04 for H and −1.04 for Cl. A line's dipole needn't follow from the mean Born charges, since their principal values run from 0.84 to 1.85 for Li, from 0.75 to 2.99 for Zr and from −1.92 to −0.25 for Cl.", "The remaining notes are on the crystal's structure and ground state.", "The crystal's relaxation began in space group R-3 with 31 atoms in the primitive cell, and didn't keep that symmetry.", "In r²SCAN, a gap as narrow as this crystal's is often half the real one, or less."]}, "run_times": {"this_property": ["r²SCAN finite-difference Γ-point phonons with their ground state (31 atoms, 80 k-points, spin-polarised): 5.3 h on 16 vCPUs (Intel Xeon).", "r²SCAN single point with Berry-phase polarisation, 187 runs (31 atoms, 80 k-points, spin-polarised): 48 s to 5.1 min each on 16 vCPUs, summing to 7.0 h.", "HSE06 single point (31 atoms, 18 k-points, spin-polarised): 2.0 min on 16 vCPUs (AMD EPYC).", "HSE06 DFPT permittivity and Born charges with their ground state (31 atoms, 18 k-points, further k-points of its own for the field's response, spin-polarised): 64 min on 32 vCPUs (Intel Xeon).", "Together these used 231 vCPU-hours."]}}